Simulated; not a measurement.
{"molecule": "OF2", "what": "The cross section and rate for the ionisation of oxygen difluoride by electrons, with its polarisability, in the gas", "formula": "F2O", "about": "Each species is calculated as one molecule in vacuum, in its lowest form found. Molecules are chosen to fill series, and some have never been made.", "series": ["The ions of MF2, in the gas", "The ions of OX2, in the gas", "The ions of OH₂₋ₙFₙ, in the gas"], "method": {"structure": "The lowest form found of the neutral, a singlet, from starts that the learned potential OrbMol-v2 proposed. It was relaxed in ωB97X-D3(BJ), in PySCF.", "cross_section": "The binary-encounter-Bethe (BEB) model of Kim and Rudd (Phys. Rev. A 50, 3954), a formula with no fitted constant, on the binding and kinetic energies of Hartree–Fock orbitals from PySCF 2.15.1. Those are in def2-TZVP. The level with the largest share (100%) of the orbital that ωB97X-D3(BJ)'s ion lacks is moved to ωB97M-V's vertical ionisation energy, as is any that lies above that, and the others keep Hartree–Fock's energies, which are often too deep. The rates depend strongly on those levels, so they're rougher than the peak. It's the total over all the ions that a collision gives, but leaves out excitation followed by autoionisation. Orbitals of like energies are listed together.", "on_G₀W₀'s_levels": "The same sum, on ωB97X-D3(BJ)'s orbitals in that basis, with their binding energies from PySCF's G₀W₀ (density-fitted, by analytic continuation), and with no level moved. Each estimates a band of the photoelectron spectrum, without spin–orbit coupling, though beyond about 20 eV a real band often breaks up into satellites. Levels that DFT puts deeper than 40 eV only keep DFT's energies, and are marked so. A level's make-up is Löwdin's, in the free atoms' orbitals.", "dipole_and_polarisability": "ωB97M-V without its VV10 term, in PySCF, with all electrons in x2c-TZVPPall and diffuse functions. The polarisability is the electronic part alone, from the dipole in small static fields."}, "checks_against_measurements": ["On 13 measured peak cross sections of main-group molecules (etchants, CO2 and halides of Si, Ga, Ge and Sn), BEB on Hartree–Fock's levels is off by a mean of 1.54 Å² (20.6%), and it misses the limits that were set beforehand (20% in values, 50% in their differences, and 85% of those with the right sign). Its mean signed error is -9.8%, and its largest is 3.71 Å². Its differences between related molecules are 38% off, and 10 of the 11 that are clearly not zero have the right sign. On those 13, BEB on G₀W₀'s levels is off by 22.7%, and misses the limits too. On 7 more (alcohols, oxides of nitrogen and C2H2), which are too few to judge, the two are off by 12.5% and 20.6%, or 16.1% and 19.5% with a rough value for SiMe4.", "The rates, and the cross sections away from the peak, aren't checked.", "On 240 measured photoelectron bands up to 20 eV, of 50 small closed-shell molecules with no metal (matched in order), G₀W₀ is off by a mean of 0.24 eV (1.6%) and at most 1.0 eV, which passes the limit of 3% that was set beforehand. On 58 measured first bands of closed shells, many with heavy atoms, G₀W₀ is off by a mean of 0.15 eV (1.3%) and at most 0.5 eV, which passes the limit of 3% that was set beforehand. Radicals' aren't checked.", "On 16 measured polarisabilities (of hydrides, halides, three metallocenes and OsO4), ωB97M-V is off by a mean of 0.31 Å³ (3.6%), which passes the limit of 6% that was set beforehand, as do its trends. It had no case like this one, so this counts as unchecked."], "vertical_ionisation_energy_eV": {"ωB97M-V": 13.23, "PBE0-D3(BJ)": 13.11, "r²SCAN-D4": 12.77, "B2GP-PLYP-D3(BJ)": 13.44, "CCSD(T)": 13.18}, "Hartree–Fock_orbitals_[binding_eV,kinetic_eV,electrons]": [[15.6, 91.9, 2, "moved to the ionisation energy"], [17.8, 87.6, 2], [18.5, 94.4, 2], [19.7, 91.6, 2], [22.0, 77.7, 4], [22.5, 73.6, 2], [34.8, 103.4, 2], [44.6, 107.8, 2], [48.0, 90.7, 2], [566.5, 795.0, 2], [718.4, 1013.6, 4]], "BEB_cross_section_Å²": {"15 eV": 0.06, "20 eV": 0.295, "30 eV": 1.26, "50 eV": 2.53, "70 eV": 3.15, "100 eV": 3.5, "200 eV": 3.35, "500 eV": 2.28, "1000 eV": 1.47}, "its_peak": {"eV": 125, "Å²": 3.55}, "BEB_rate_coefficient_for_Maxwellian_electrons_m³_per_s": {"kT = 2 eV": {"value": 8.5e-18, "with_the_methods'_highest_and_lowest_ionisation_energies": [7.6e-18, 1.1e-17]}, "kT = 3 eV": {"value": 1.2e-16, "with_the_methods'_highest_and_lowest_ionisation_energies": [1.2e-16, 1.4e-16]}, "kT = 5 eV": {"value": 1.4e-15, "with_the_methods'_highest_and_lowest_ionisation_energies": [1.4e-15, 1.5e-15]}, "kT = 10 eV": {"value": 1.2e-14, "with_the_methods'_highest_and_lowest_ionisation_energies": [1.2e-14, 1.3e-14]}}, "on_G₀W₀'s_levels": {"G₀W₀_levels_[binding_eV,kinetic_eV,electrons,make-up]": [[13.4, 92.8, 2, "58% O 2p, 42% F 2p"], [16.4, 94.1, 4, "89% F 2p"], [17.1, 91.7, 2, "100% F 2p"], [19.5, 71.9, 2, "58% F 2p, 41% O 2p"], [20.0, 75.4, 2, "54% F 2p, 37% O 2p"], [21.2, 83.1, 2, "61% F 2p, 30% O 2p"], [30.4, 107.6, 2, "49% O 2s, 35% F 2s"], [39.0, 108.1, 2, "88% F 2s"], [40.6, 89.5, 2, "59% F 2s, 29% O 2s", "DFT's"], [529.1, 794.1, 2, "100% O 1s", "DFT's"], [676.2, 1012.9, 4, "100% F 1s", "DFT's"]], "BEB_cross_section_Å²": {"15 eV": 0.0533, "20 eV": 0.431, "30 eV": 1.61, "50 eV": 3.04, "70 eV": 3.69, "100 eV": 4.04, "200 eV": 3.79, "500 eV": 2.56, "1000 eV": 1.64}, "its_peak": {"eV": 120, "Å²": 4.08}, "BEB_rate_coefficient_for_Maxwellian_electrons_m³_per_s": {"kT = 2 eV": 1e-17, "kT = 3 eV": 1.6e-16, "kT = 5 eV": 1.9e-15, "kT = 10 eV": 1.5e-14}, "agreement": "Its first level, at 13.37 eV, is 1% above ωB97M-V's vertical ionisation energy. Its peak is 15% above that on Hartree–Fock's levels, and its rate at kT = 3 eV is 30% above theirs."}, "in_ωB97M-V": {"dipole_moment_D": 0.3, "mean_polarisability_Å³": 2.1}, "atoms_in_ωB97X-D3(BJ)_Å": "O 0.000 0.000 0.000; F -0.184 0.208 1.357; F 1.047 -0.905 -0.054", "run_times": ["ωB97X-D3(BJ) relaxations of a neutral species, with its vibrations, and its single points in four functionals and with spin–orbit coupling, and its ions at that structure, its Hartree–Fock orbitals and its dipole in small fields, in PySCF (3 atoms): 34 s on 4 vCPUs (AMD EPYC).", "ωB97X-D3(BJ) single points of a neutral and its cation, with the neutral's Hartree–Fock orbitals and G0W0 levels, in PySCF (3 atoms): 10 s on 4 vCPUs (AMD EPYC)."]}